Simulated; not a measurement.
{"formula": "BaCuScTe2Se", "space_group": "Cmcm", "property": "point defect", "of": {"defect": "F on Te's site"}, "method": {"name": "DD-RSH-CAM supercell at one k-point, with the atoms held where r²SCAN+rVV10 left them after a search in PBEsol, and corrected for its size", "program": "VASP 6.6.1, with our DFT code for the band gap and the permittivities, and pydefect 0.10.1 for the correction", "known_error": "Seventeen donors' levels were 0.19 eV from measured ones on average, but the six deeper than 0.1 eV were 0.4 off and the worst 1.7."}, "notes": ["Charges from +1 to −1 were calculated, in a supercell of 48 atoms whose images lie 9.6 Å apart. There, at one mean-value k-point, away from Γ, VASP relaxed eleven defect structures with PBEsol, and then, with r²SCAN+rVV10, the best at each charge that the defect held. A relaxation stops, often at its first step in the second functional, once it is predicted to gain under 4 meV more in the first or 8 meV in the second, and that gain is counted. One that runs out of steps may have up to 50 meV left. The size correction (after Kumagai and Oba) uses a static permittivity of 15 to 25 by axis.", "Only the nearest neighbours are listed, so longer bonds may be left out.", "A shallow level's depth isn't the hybrid's own, since the model takes its mass and permittivity from the study in r²SCAN.", "The remaining notes are on the crystal's structure and ground state.", "r²SCAN+rVV10 puts Cu's and Ag's filled d levels too high, so such a compound's gap is typically 0.6 to 1.1 eV too narrow, and can close.", "With spin–orbit coupling a gap in r²SCAN+rVV10 is usually too narrow, so it needn't be nearer the real one than the gap without."], "caution": "Some of these results are doubtful; see the notes after them.", "structure": {"cell": {"a": 4.225, "b": 14.522, "c": 10.556}, "sites": [["Ba", "4c", 0, 0.2656, 0.25], ["Cu", "4c", 0, 0.5277, 0.25], ["Sc", "4a", 0, 0, 0], ["Te", "8f", 0, 0.3652, 0.5535], ["Se", "4c", 0, 0.9393, 0.25]], "relaxed_in": "r²SCAN+rVV10", "starting_structure": "a calculated one from the Open Quantum Materials Database"}, "values": {"host_band_gap_eV": 1.22, "stable_charges": [1, 0], "transition_levels": [{"charges": "+1/0", "above_valence_band_eV": 1.21, "below_conduction_band_eV": 0.02, "kind": "shallow donor"}]}, "ground_state": {"method": "r²SCAN+rVV10", "program": "our DFT code", "energy_above_hull_meV_per_atom": 4, "magnetic_order": "none"}, "notes_on_the_results": {"notes": ["VASP then ran DD-RSH-CAM on two of the defect's structures and on the perfect cell, with the atoms held. Those are the states that were stable in r²SCAN or might become so, and the hybrid hasn't tested any other charge. The valence-band top is the perfect cell's highest level, moved by r²SCAN's step from its k-point to the true top, and the gap of 1.2 eV is DD-RSH-CAM's by our DFT code. These values leave out spin–orbit coupling, which narrows the ground state's gap by 0.14 eV. DD-RSH-CAM's share of exact exchange falls from 100% at short range to 11% at long range, which is the inverse of the crystal's electronic permittivity, and is half way between at 0.4 Å. In our tests DD-RSH-CAM gives Cu₂O its measured gap, but makes those of CuCl, CuBr and CuI 0.5 to 0.8 eV too wide.", "As the Fermi level rises through the gap, the defect's charge goes from +1 to 0. (+1/0) is shallow: no deeper state of its electron was found, and a hydrogen-like model with a calculated band mass of 0.5 free-electron masses binds it by roughly 0.018 eV. No negative state was found to be stable in the gap.", "Counting from the valence-band top, the study from r²SCAN+rVV10's energies, in HSE06's gap of 1.0 eV, has (+1/0) shallow, about 0.018 eV from the conduction-band bottom by a hydrogen-like model.", "At a charge of +1, it has 2 Sc at 2.14 Å, where Te had 1 Cu at 2.59 Å, 2 Sc at 2.93 Å and 3 Ba at 3.52 Å (of which 3 Ba are now 3.85 to 4.39 Å away and 1 Cu is now 3.52 Å away), and lies 1.0 Å off the site, and one Cu atom has moved 1.2 Å away from the defect's site.", "In DD-RSH-CAM some of the charge is in a band at a charge of 0, so that state is left out.", "At a charge of −1 the extra electrons spread widely from each of the search's usual starting structures that settled in PBEsol, whose conduction band lies too low. So four distorted starting structures were relaxed again at a k-point where that band lies 0.43 eV higher. The lowest structure that kept those electrons localised was relaxed in r²SCAN+rVV10 at the usual k-point, and kept them there too.", "These further numbers aren't settled. A state at a charge of 0 isn't counted, since some of the charge is in a band. If it is counted, then by DD-RSH-CAM's own states, at +1 and 0, (+1/0) lies 0.24 eV inside the conduction band. The energy of so spread an electron depends on the cell. At its one k-point, the perfect crystal's lowest empty level lies 0.48 eV above the conduction-band bottom, and the electron gains up to 0.18 eV by exchange with itself."]}, "run_times": {"this_property": ["Our DFT code, r²SCAN DFPT permittivity and Born charges with their ground state (12 atoms, 96 k-points, 324-point k-mesh for the density and further k-points of its own for the field's response): 2.6 min on 16 vCPUs (AMD EPYC).", "Our DFT code, RPA@r²SCAN dielectric matrix at one q-point with its ground state (12 atoms, 3 k-points, 1,351 empty bands, 150 eV screening cutoff): 31 s on 16 vCPUs (AMD EPYC).", "Our DFT code, DD-RSH-CAM single point (12 atoms, 81 k-points): 2.6 min on 16 vCPUs (AMD EPYC).", "Our DFT code, DD-RSH-CAM's screened stand-in single point with band energies (12 atoms, 81 k-points, bands at 1 k-point): 3.5 min on 16 vCPUs (AMD EPYC).", "Our DFT code, r²SCAN single point, 2 runs (12 atoms): 16 s (48 k-points) and 30 s (144 k-points) on 4 vCPUs (AMD EPYC).", "Our DFT code, r²SCAN single point with band energies (12 atoms, 96 k-points, bands at 99 k-points): 16 s on 16 vCPUs (AMD EPYC).", "Our DFT code, r²SCAN single point with band energies (12 atoms, 96 k-points, bands at 8 k-points): 22 s on 4 vCPUs (AMD EPYC).", "Our DFT code, HSE06 single point with band energies (12 atoms, 81 k-points, bands at 1 k-point): 3.4 min on 16 vCPUs (AMD EPYC).", "Our DFT code, HSE06 single point (12 atoms, 81 k-points): 3.7 min on 16 vCPUs (AMD EPYC).", "Our DFT code, r²SCAN single point with band energies (12 atoms, 81 k-points, bands at 4 k-points): 14 s on 4 vCPUs (Intel Xeon).", "Our DFT code, r²SCAN DFPT Γ-point phonons, permittivity and Born charges with their ground state (12 atoms, 96 k-points, 324-point k-mesh for the density and further k-points of its own for the field's response): 3.1 min on 16 vCPUs (AMD EPYC).", "pydefect, finite-size charge corrections, 12 runs: 2 to 3 s each on 4 vCPUs, summing to 27 s.", "Its runs, timed or not, include those on the perfect crystal, and the semilocal search for the defect's structures."]}}